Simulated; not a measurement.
{"formula": "RbTl2VF6", "space_group": "P2_1/c", "property": "a calculation that gave no result", "of": {"calculation": "magnetocrystalline anisotropy", "settings": {"functional": "r2SCAN", "self-consistent": false}}, "method": {"name": "magnetocrystalline anisotropy, for the crystal as relaxed in r²SCAN+U (U = 1 eV on V)", "program": "dft"}, "notes": ["The remaining notes are on the crystal's structure and ground state.", "In our tests on five chlorides and bromides, the gap in r²SCAN with a U was up to 1.5 eV too narrow. We have tested no fluoride, whose gap may be several eV too narrow.", "r²SCAN+U can choose the wrong magnetic order, or give one to a crystal that really has none."], "caution": "The crystal's structure or ground state is in some doubt; see the notes after the results.", "structure": {"cell": {"a": 5.965, "b": 6.898, "c": 10.975, "beta": 123.95}, "sites": [["Rb", "2a", 0, 0, 0], ["Tl", "4e", 0.2169, 0.0364, 0.7289], ["V", "2d", 0.5, 0, 0.5], ["F", "4e", 0.2087, 0.1492, 0.4969], ["F", "4e", 0.266, 0.7226, 0.9385], ["F", "4e", 0.344, 0.0663, 0.2971]], "relaxed_in": "r²SCAN+U (U = 1 eV on V)", "starting_structure": "a calculated one from the Alexandria database"}, "ground_state": {"method": "r²SCAN+U", "program": "dft", "energy_above_hull_meV_per_atom": 4, "magnetic_order": "ferromagnetic", "kind_of_order_is_decided_in_this_method": false}, "notes_on_the_results": {"notes": ["The anisotropy is not settled, since second variation comes out unstable, and self-consistent runs alone aren't made for an order of so low a symmetry. The finest k-mesh has 36 points, with a smearing of 0.05 eV. An unstable response may be the method's fault, or the calculated collinear order may be no minimum.", "The remaining notes are on the crystal's structure and ground state.", "The magnetic order is undecided, since the lowest states are too close to rank with confidence."]}, "run_times": {"this_calculation": ["r²SCAN single point with force-theorem magnetic anisotropy, stopped by an error, 3 runs (20 atoms, 36 k-points, spin-polarised): 50 s to 2.0 min each on 16 vCPUs (Intel Xeon), summing to 4.2 min.", "r²SCAN single point (20 atoms, 36 k-points, spin-polarised): 34 s on 16 vCPUs (Intel Xeon).", "pymatgen, Ewald sums of magnetic dipoles: 1 s on 4 vCPUs (Intel Xeon).", "Together these used 77 vCPU-minutes."]}}